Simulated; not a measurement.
{"formula": "C18H22N4O4", "space_group": "P-1", "property": "band gap under pressure", "method": {"name": "r²SCAN+rVV10, from cells of slightly less and more volume with the shape and atoms relaxed, at 0 K", "program": "dft", "known_error": "In our tests of r²SCAN on nine mostly stiff crystals without moments, the gap's dE/d ln V was on average 1.0 eV from the measured one and its dE/dP 7 meV per GPa, though a soft crystal's error per GPa can be many times that."}, "notes": ["Its molecules, chains or layers are only weakly bound to one another, so the modulus, and any slope per GPa, is rough."], "caution": "Some of these results are doubtful; see the notes after them.", "structure": {"cell": {"a": 5.77, "b": 8.569, "c": 8.839, "alpha": 75.34, "beta": 87.23, "gamma": 78.41}, "sites": [["C", "2i", 0.0157, 0.4474, 0.4412], ["C", "2i", 0.0771, 0.2004, 0.9547], ["C", "2i", 0.1062, 0.6922, -0.0025], ["C", "2i", 0.1484, 0.8272, 0.2425], ["C", "2i", 0.2576, 0.3341, 0.4519], ["C", "2i", 0.2872, 0.2365, 0.329], ["C", "2i", 0.3202, 0.652, 0.0786], ["C", "2i", 0.3435, 0.7226, 0.2011], ["C", "2i", 0.4715, 0.8686, 0.6769], ["H", "2i", 0.0106, 0.4724, 0.6775], ["H", "2i", 0.0885, 0.6426, 0.8987], ["H", "2i", 0.1226, 0.6265, 0.5422], ["H", "2i", 0.1569, 0.882, 0.3397], ["H", "2i", 0.1567, 0.1567, 0.3458], ["H", "2i", 0.2464, 0.1624, 0.015], ["H", "2i", 0.2529, 0.3192, 0.2121], ["H", "2i", 0.2809, 0.2484, 0.5676], ["H", "2i", 0.2905, 1.0149, 0.7968], ["H", "2i", 0.3976, 0.4061, 0.4391], ["H", "2i", 0.5096, 0.6943, 0.2634], ["O", "2i", 0.307, 0.8816, 0.59], ["O", "2i", 0.4569, 0.9446, 0.7914], ["N", "2i", 0.0573, 0.1355, 0.8339], ["N", "2i", 0.4779, 0.4548, 0.959]], "relaxed_in": "r²SCAN+rVV10", "starting_structure": "a measured one from the Crystallography Open Database"}, "values": {"gap_slope_with_pressure_meV_per_GPa": -67.7, "gap_slope_with_log_volume_eV": 0.93, "least_direct_gap_slope_with_log_volume_eV": 1.13, "hydrostatic_bulk_modulus_GPa": 13.7}, "ground_state": {"method": "r²SCAN+rVV10", "program": "dft", "energy_above_hull_meV_per_atom": 196, "band_gap_eV": 1.99, "magnetic_order": "none"}, "notes_on_the_results": {"notes": ["With 2% less and more volume (steps of 0.02 in ln V), and the shape and atoms relaxed, the pressure changes by +0.30 and −0.25 GPa, which is a bulk modulus of 13.7 GPa. Each 1% of volume changes a by 0.49%, b by 0.34% and c by 0.18%, and the angles too.", "The r²SCAN+rVV10 gap changes by −20 meV when squeezed and by +17 meV when stretched, so dE/d ln V is 0.93 eV and dE/dP is −67.7 meV per GPa.", "The least direct gap changes by −24 meV when squeezed and by +21 meV when stretched, so its dE/d ln V is 1.13 eV and its dE/dP is −82.2 meV per GPa.", "A slope of under 1 eV in the volume is within the method's error, so even its sign is unsure.", "The remaining notes are on the crystal's structure and ground state.", "In our tests on crystals of molecules, so narrow a gap in r²SCAN+rVV10 was typically 25 to 40% narrower than HSE06's, which may itself be too narrow."]}, "run_times": {"this_property": ["r²SCAN+rVV10 relaxation in a fixed cell, 11 runs (48 atoms, 112 k-points): from 29 s (5 steps) to 3.1 min (10 steps) on 16 vCPUs, summing to 16 min.", "r²SCAN+rVV10 single point with band energies, 3 runs (48 atoms, 24 k-points): from 19 s to 22 s (both of those: bands at 54 k-points) on 16 vCPUs (Intel Xeon), summing to 60 s.", "Together these used 4.7 vCPU-hours."]}}